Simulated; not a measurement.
{"series": "Ions by the loss of Me from AlMeₙ, in the gas", "what_changes": "the number of Me ligands, n", "about": "These values are gathered from the members' own records, and the series may have further members that aren't given here. A pair of members is compared in the methods that have both. The methods disagree on it if two put it in opposite orders, each by more than any stated margin, and it's otherwise too close to tell if one is within that margin. Signs are counted likewise. A percentage is null where the mean size is within the margin. Agreement between methods doesn't show that they're right.", "quantities": [{"quantity": "the threshold at 0 K of dissociative attachment, with the electron on what is lost, in eV", "methods_and_checks": ["A threshold is the least energy that an electron has to bring for the parts at rest, with no barrier or resonance calculated, and a negative one means that the step gives out energy. Single points in PySCF, in a triple-zeta basis with diffuse functions (quadruple zeta for CCSD(T)), on ωB97X-D3(BJ) structures, with a shared spin–orbit shift and, unless the value is vertical, zero-point energy. A member may never have been made. Each ion has the lowest form that any start reached. Other isomers weren't searched for, and may lie lower. Thresholds of attachment aren't checked against measurements."], "members": [{"member": "e⁻ + AlMe → Al + CH3⁻", "ωB97M-V": 3.07, "PBE0-D3(BJ)": 3.01, "r²SCAN-D4": 2.93, "B2GP-PLYP-D3(BJ)": 3.01, "CCSD(T)": 2.99}, {"member": "e⁻ + AlMe2 → AlMe + CH3⁻", "ωB97M-V": 1.72, "PBE0-D3(BJ)": 2.05, "r²SCAN-D4": 2.13, "B2GP-PLYP-D3(BJ)": 1.9, "CCSD(T)": 1.76}, {"member": "e⁻ + AlMe3 → AlMe2 + CH3⁻", "ωB97M-V": 3.58, "PBE0-D3(BJ)": 3.45, "r²SCAN-D4": 3.38, "B2GP-PLYP-D3(BJ)": 3.49, "CCSD(T)": 3.49}], "agreement": {"margin": 0.05, "all methods": {"on_each_member's_sign": {"agree": 3, "disagree": 0}, "on_each_pair's_order": {"agree": 3, "disagree": 0}}, "PBE0-D3(BJ) against ωB97M-V": {"on_each_member's_sign": {"agree": 3, "disagree": 0}, "on_each_pair's_order": {"agree": 3, "disagree": 0}, "mean_difference": 0.0467, "mean_absolute_difference_as_percent_of_the_mean_size": 6.2, "mean_absolute_difference_in_changes_between_members_as_percent_of_their_mean_size": 24.7}, "r²SCAN-D4 against ωB97M-V": {"on_each_member's_sign": {"agree": 3, "disagree": 0}, "on_each_pair's_order": {"agree": 3, "disagree": 0}, "mean_difference": 0.0233, "mean_absolute_difference_as_percent_of_the_mean_size": 9.0, "mean_absolute_difference_in_changes_between_members_as_percent_of_their_mean_size": 32.8}, "B2GP-PLYP-D3(BJ) against ωB97M-V": {"on_each_member's_sign": {"agree": 3, "disagree": 0}, "on_each_pair's_order": {"agree": 3, "disagree": 0}, "mean_difference": 0.01, "mean_absolute_difference_as_percent_of_the_mean_size": 3.9, "mean_absolute_difference_in_changes_between_members_as_percent_of_their_mean_size": 14.5}, "CCSD(T) against ωB97M-V": {"on_each_member's_sign": {"agree": 3, "disagree": 0}, "on_each_pair's_order": {"agree": 3, "disagree": 0}, "mean_difference": -0.0433, "mean_absolute_difference_as_percent_of_the_mean_size": 2.5, "mean_absolute_difference_in_changes_between_members_as_percent_of_their_mean_size": 7.0}}}, {"quantity": "the threshold at 0 K of dissociative ionisation, in eV", "methods_and_checks": ["A threshold is the least energy that an electron has to bring for the parts at rest, with no barrier or resonance calculated, and a negative one means that the step gives out energy. Single points in PySCF, in a triple-zeta basis with diffuse functions (quadruple zeta for CCSD(T)), on ωB97X-D3(BJ) structures, with a shared spin–orbit shift and, unless the value is vertical, zero-point energy. A member may never have been made. Each ion has the lowest form that any start reached. Other isomers weren't searched for, and may lie lower. The check that follows covers only the members that are marked as within it. On 16 measured thresholds of dissociative ionisation (of halomethanes, three hydrides and three carbonyls), ωB97M-V is off by a mean of 0.25 eV (2.1%), which passes the limit of 3% that was set beforehand, as do its trends."], "members": [{"member": "e⁻ + AlMe → Al⁺ + CH3 + 2 e⁻", "ωB97M-V": 8.78, "PBE0-D3(BJ)": 9.02, "r²SCAN-D4": 8.96, "B2GP-PLYP-D3(BJ)": 8.85, "CCSD(T)": 9.01}, {"member": "e⁻ + AlMe2 → AlMe⁺ + CH3 + 2 e⁻", "ωB97M-V": 9.5, "PBE0-D3(BJ)": 9.62, "r²SCAN-D4": 9.56, "B2GP-PLYP-D3(BJ)": 9.53, "CCSD(T)": 9.66}, {"member": "e⁻ + AlMe3 → AlMe2⁺ + CH3 + 2 e⁻", "ωB97M-V": 9.62, "PBE0-D3(BJ)": 9.58, "r²SCAN-D4": 9.51, "B2GP-PLYP-D3(BJ)": 9.55, "CCSD(T)": 9.71}], "agreement": {"margin": 0.05, "all methods": {"on_each_member's_sign": {"agree": 3, "disagree": 0}, "on_each_pair's_order": {"agree": 2, "disagree": 0, "too_close_to_tell": 1}}, "PBE0-D3(BJ) against ωB97M-V": {"on_each_member's_sign": {"agree": 3, "disagree": 0}, "on_each_pair's_order": {"agree": 2, "disagree": 0, "too_close_to_tell": 1}, "mean_difference": 0.107, "mean_absolute_difference_as_percent_of_the_mean_size": 1.4, "mean_absolute_difference_in_changes_between_members_as_percent_of_their_mean_size": 33.3}, "r²SCAN-D4 against ωB97M-V": {"on_each_member's_sign": {"agree": 3, "disagree": 0}, "on_each_pair's_order": {"agree": 2, "disagree": 0, "too_close_to_tell": 1}, "mean_difference": 0.0433, "mean_absolute_difference_as_percent_of_the_mean_size": 1.3, "mean_absolute_difference_in_changes_between_members_as_percent_of_their_mean_size": 34.5}, "B2GP-PLYP-D3(BJ) against ωB97M-V": {"on_each_member's_sign": {"agree": 3, "disagree": 0}, "on_each_pair's_order": {"agree": 2, "disagree": 0, "too_close_to_tell": 1}, "mean_difference": 0.01, "mean_absolute_difference_as_percent_of_the_mean_size": 0.6, "mean_absolute_difference_in_changes_between_members_as_percent_of_their_mean_size": 16.7}, "CCSD(T) against ωB97M-V": {"on_each_member's_sign": {"agree": 3, "disagree": 0}, "on_each_pair's_order": {"agree": 2, "disagree": 0, "too_close_to_tell": 1}, "mean_difference": 0.16, "mean_absolute_difference_as_percent_of_the_mean_size": 1.7, "mean_absolute_difference_in_changes_between_members_as_percent_of_their_mean_size": 16.7}}}, {"quantity": "the threshold at 0 K of dissociative attachment, with the electron on what remains, in eV", "methods_and_checks": ["A threshold is the least energy that an electron has to bring for the parts at rest, with no barrier or resonance calculated, and a negative one means that the step gives out energy. Single points in PySCF, in a triple-zeta basis with diffuse functions (quadruple zeta for CCSD(T)), on ωB97X-D3(BJ) structures, with a shared spin–orbit shift and, unless the value is vertical, zero-point energy. A member may never have been made. Each ion has the lowest form that any start reached. Other isomers weren't searched for, and may lie lower. Thresholds of attachment aren't checked against measurements."], "members": [{"member": "e⁻ + AlMe → Al⁻ + CH3", "ωB97M-V": 2.8, "PBE0-D3(BJ)": 2.43, "r²SCAN-D4": 2.22, "B2GP-PLYP-D3(BJ)": 2.66, "CCSD(T)": 2.61}, {"member": "e⁻ + AlMe3 → AlMe2⁻ + CH3", "ωB97M-V": 2.7, "PBE0-D3(BJ)": 2.61, "r²SCAN-D4": 2.53, "B2GP-PLYP-D3(BJ)": 2.64, "CCSD(T)": 2.55}], "agreement": {"margin": 0.05, "all methods": {"on_each_member's_sign": {"agree": 2, "disagree": 0}, "on_each_pair's_order": {"agree": 0, "disagree": 1}}, "PBE0-D3(BJ) against ωB97M-V": {"on_each_member's_sign": {"agree": 2, "disagree": 0}, "on_each_pair's_order": {"agree": 0, "disagree": 1}, "mean_difference": -0.23, "mean_absolute_difference_as_percent_of_the_mean_size": 8.4, "mean_absolute_difference_in_changes_between_members_as_percent_of_their_mean_size": 280.0}, "r²SCAN-D4 against ωB97M-V": {"on_each_member's_sign": {"agree": 2, "disagree": 0}, "on_each_pair's_order": {"agree": 0, "disagree": 1}, "mean_difference": -0.375, "mean_absolute_difference_as_percent_of_the_mean_size": 13.6, "mean_absolute_difference_in_changes_between_members_as_percent_of_their_mean_size": 410.0}, "B2GP-PLYP-D3(BJ) against ωB97M-V": {"on_each_member's_sign": {"agree": 2, "disagree": 0}, "on_each_pair's_order": {"agree": 0, "disagree": 0, "too_close_to_tell": 1}, "mean_difference": -0.1, "mean_absolute_difference_as_percent_of_the_mean_size": 3.6, "mean_absolute_difference_in_changes_between_members_as_percent_of_their_mean_size": 80.0}, "CCSD(T) against ωB97M-V": {"on_each_member's_sign": {"agree": 2, "disagree": 0}, "on_each_pair's_order": {"agree": 1, "disagree": 0}, "mean_difference": -0.17, "mean_absolute_difference_as_percent_of_the_mean_size": 6.2, "mean_absolute_difference_in_changes_between_members_as_percent_of_their_mean_size": 40.0}}}]}